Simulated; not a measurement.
{"formula": "Bi3MnS6", "space_group": "P2_1/m", "property": "magnetic ground state among collinear orders", "method": {"name": "r²SCAN", "program": "dft", "known_error": "On insulators without a U in our tests, it told rightly whether a magnet has a net moment or is an antiferromagnet in 124 of 135, missed measured ordered moments by 0.4 μB on average, and gave an order to 9 of 22 that really have none. Its competing phases and elements may have used any of our builds. Put on one zero, their energies agreed within 0.13 meV per atom in nine of ten, but about one magnetic run in fifty ended in another state."}, "notes": ["The moments are spins alone, and a site's is that within a sphere whose radius is about 0.4 of its atom's shortest bond.", "A label such as S1 counts that element's sites, in the structure's order.", "The values with spin–orbit coupling rest on a further run, with no atom moved and the spins started along c. All the others leave it out."], "caution": "Some of these results are doubtful; see the notes after them.", "values": {"magnetic_order": "antiferromagnetic", "kind_of_order_is_decided_in_this_method": true, "net_moment_μB_per_formula_unit": 0.0, "site_moments_μB": {"Mn": [3.65, -3.65], "S1": [0.06, -0.06], "S6": [0.03, -0.03]}, "with_spin_orbit": {"sizes_of_spin_moments_μB": {"Mn": 3.64}}, "without_it_on_the_same_k_points": {"sizes_of_spin_moments_μB": {"Mn": 3.65}}, "list_of_orders": [{"order": "the ground state's order (spins opposed in all of the Mn–Mn pairs at 3.64 Å, none at 9.78 Å and all at 10.25 Å)", "energy_meV_per_magnetic_atom": -21}, {"order": "spins opposed in all of the Mn–Mn pairs at 3.64 Å, all at 9.78 Å and all at 10.25 Å", "energy_meV_per_magnetic_atom": -21}, {"order": "spins opposed in all of the Mn–Mn pairs at 3.64 Å, none at 9.78 Å and none at 10.25 Å", "energy_meV_per_magnetic_atom": -20}, {"order": "spins opposed in all of the Mn–Mn pairs at 3.64 Å, all at 9.78 Å and none at 10.25 Å", "energy_meV_per_magnetic_atom": -20}, {"order": "parallel spins", "energy_meV_per_magnetic_atom": 0}]}, "structure": {"cell": {"a": 9.739, "b": 3.939, "c": 13.117, "beta": 100.57}, "sites": [["Bi", "2e", 0.1162, 0.25, 0.1189], ["Bi", "2e", 0.3745, 0.25, 0.8719], ["Bi", "2e", 0.654, 0.25, 0.4273], ["Mn", "2e", 0.0228, 0.25, 0.617], ["S", "2e", 0.1266, 0.25, 0.472], ["S", "2e", 0.4388, 0.25, 0.0938], ["S", "2e", 0.488, 0.25, 0.6798], ["S", "2e", 0.8242, 0.25, 0.3012], ["S", "2e", 0.8488, 0.25, 0.0406], ["S", "2e", 0.8823, 0.25, 0.7407]], "relaxed_in": "r²SCAN", "starting_structure": "a calculated one from the Alexandria database"}, "ground_state": {"method": "r²SCAN", "program": "dft", "energy_above_hull_meV_per_atom": 62}, "notes_on_the_results": {"notes": ["By their coarse meshes of k-points, the list's energies can be several meV off.", "Spins are opposed in all of the Mn–Mn pairs at 3.61 Å and in none at 3.94 Å. The spins form alternating (001) layers, 3.0 to 9.9 Å apart.", "This is the lowest state found from ten collinear starts. The list's distances and energies, per Mn, are from rougher runs with fewer k-points, on the structure relaxed from parallel spins. With the two compared states relaxed and with the full k-points, this state lies 24 meV per Mn below parallel spins. The list leaves out further states, from −0.7 up.", "Without a U, the gap in r²SCAN of a compound with moments on an open d shell can be several times too narrow."]}}